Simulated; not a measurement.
{"formula": "Rb2TlRuCl6", "space_group": "I4/m", "property": "relaxed structure and formation energy", "method": {"name": "r²SCAN+rVV10", "program": "our DFT code"}, "notes": ["A learned potential took the relaxation's first steps, and DFT finished it. No distortion of lower symmetry was looked for, except any that an order of spins or orbitals brings, so the crystal may be unstable against one.", "The values with spin–orbit coupling rest on a further run, with no atom moved and the spins started along c. All the others leave it out. In our tests on six compounds, our DFT code and VASP differed by 0.01 eV per atom on average in the coupling's effect on the formation energy.", "The hull is built from a list of measured and predicted phases of these elements, in the same method. Most of those were relaxed by a learned potential and then loosely by DFT, which in a few left the potential's cell as it was.", "In our tests the cohesive energies of 22 transition metals missed by 0.4 eV per atom on average, and a compound carries its elements' errors in proportion.", "Without spin–orbit coupling, which lowers free atoms of Tl, Pb, Bi and Po, the cohesive energy is too high.", "A label such as Cl1 counts that element's sites, in the structure's order.", "The formation energy is relative to bcc Rb, hcp Tl, hcp Ru and Cl₂ molecules.", "Our list of phases has no other structure of this formula, so none was compared.", "Its gap is called direct or indirect in the zone of the magnetic cell, which is twice as large as the crystal's primitive cell and folds its bands.", "Without a U, the gap in r²SCAN+rVV10 of a compound with moments on an open d shell can be several times too narrow.", "The magnetic orders were compared without spin–orbit coupling, which is strong on Ru, and can change which is lowest.", "r²SCAN+rVV10 can choose the wrong magnetic order, or give one to a crystal that really has none."], "values": {"formation_energy_eV_per_atom": -1.501, "energy_above_hull_meV_per_atom": 41, "cohesive_energy_eV_per_atom": 3.36, "band_gap_eV": 0.55, "gap_is_direct": false, "least_direct_gap_eV": 0.64, "density_g_per_cm3": 3.96, "volume_Å3_per_atom": 28.92, "magnetic_order": "antiferromagnetic", "kind_of_order_is_decided_in_this_method": true, "net_moment_μB_per_formula_unit": 0.0, "formation_energy_with_spin_orbit_eV_per_atom": -1.485, "band_gap_with_spin_orbit_eV": 0.5, "dimensions_of_bonding": 3, "is_polar": false, "nearest_neighbours_Å": {"Ru–Cl": 2.35, "Tl–Cl": 2.99, "Rb–Cl": 3.33}, "neighbours": {"Rb": "8 Cl (4 at 3.33 and 4 at 3.66 Å) [4 more Cl at 4.26 Å]", "Tl": "6 Cl (4 at 2.99 and 2 at 3.02 Å) [TlCl₆ octahedron]", "Ru": "6 Cl (4 at 2.35 and 2 at 2.41 Å) [RuCl₆ octahedron]", "Cl1": "1 Ru at 2.41 Å, 1 Tl at 3.02 Å (Ru–Cl–Tl 180°) and 4 Rb at 3.66 Å", "Cl2": "1 Ru at 2.35 Å, 1 Tl at 2.99 Å and 2 Rb at 3.33 Å"}, "lowest_mixture_of_other_formulas": [{"formula": "Rb3Ru2Cl9", "space_group": "P6_3/mmc", "share_of_atoms": 0.7, "formation_energy_eV_per_atom": -1.531, "structure_is_by_analogy": true}, {"formula": "TlCl", "space_group": "Pm-3m", "share_of_atoms": 0.2, "formation_energy_eV_per_atom": -1.214, "structure_is_from": "the Materials Project"}, {"formula": "RbCl", "space_group": "Pm-3m", "share_of_atoms": 0.1, "formation_energy_eV_per_atom": -2.282, "structure_is_from": "the Materials Project"}], "energy_above_that_mixture_meV_per_atom": 41}, "structure": {"cell": {"a": 7.296, "c": 10.867}, "sites": [["Rb", "4d", 0, 0.5, 0.25], ["Tl", "2a", 0, 0, 0], ["Ru", "2b", 0, 0, 0.5], ["Cl", "4e", 0, 0, 0.278], ["Cl", "8h", 0.2155, 0.348, 0]], "relaxed_in": "r²SCAN+rVV10", "before_relaxation": {"source": "a calculated one from the Open Quantum Materials Database", "space_group": "I4/m", "cell": {"a": 7.432, "c": 10.929}, "sites": [["Rb", "4d", 0, 0.5, 0.25], ["Tl", "2a", 0, 0, 0], ["Ru", "2b", 0, 0, 0.5], ["Cl", "4e", 0, 0, 0.2809], ["Cl", "8h", 0.2203, 0.3454, 0]]}}, "notes_on_the_results": {"notes": ["Through its 6 Cl, Tl shares corners with 6 Ru. Through its 6 Cl, Ru shares corners with 6 Tl. That count leaves out Rb.", "The RbCl in the mixture lies 5 meV per atom below its usual form, which is in space group Fm-3m (COD 9009736)."], "on_the_method": {"known_error": "On compounds with a large volume per atom in our tests, it missed measured formation enthalpies by 0.06 eV per atom and volumes by 1.7% on average. Its competing phases and elements may have used any of our builds. Put on one zero, their energies agreed within 0.13 meV per atom in nine of ten, but about one magnetic run in fifty ended in another state."}}, "run_times": {"relaxation_and_ground_state": ["The learned potential PET-MAD, first guess at the structure, which DFT may not use (10 atoms): 15 s on 4 vCPUs (AMD EPYC).", "Our DFT code, r²SCAN+rVV10 single point, 3 runs (10 atoms): from 9 s (4×4×4 k-mesh, light settings) to 13 s (3×3×3 k-mesh, spin-polarised) on 4 vCPUs (Intel Xeon), summing to 34 s.", "Our DFT code, r²SCAN+rVV10 single point, 4 runs (spin-polarised): from 4 s (10 atoms, 128 k-points) to 14 s (20 atoms, 32 k-points, light settings) on 16 vCPUs, summing to 32 s.", "Our DFT code, r²SCAN+rVV10 relaxation, 4 runs (spin-polarised): from 9 s (10 atoms, 5×5×5 k-mesh, 2 steps) to 38 s (20 atoms, 64 k-points, 3 steps) on 16 vCPUs (Intel Xeon), summing to 72 s.", "Our DFT code, r²SCAN+rVV10 single point with band energies, 4 runs (20 atoms, spin-polarised): from 6 s (30 k-points, bands at 12 k-points) to 50 s (64 k-points, bands at 78 k-points) on 16 vCPUs, summing to 2.3 min.", "Our DFT code, r²SCAN+rVV10+SOC single point with band energies (20 atoms, 30 k-points, bands at 12 k-points): 77 s on 16 vCPUs (Intel Xeon).", "Together these used 89 vCPU-minutes."]}}